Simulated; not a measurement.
{"material": "amorphous Si₉₃B₇ oxynitride with 79% N", "family": "silicate glasses and oxynitrides", "design": {"base": "Si", "second": "B", "second_percent": 7, "third": null, "third_percent": 0, "fourth": null, "fourth_percent": 0, "nitrogen": 79}, "nominal_atomic_percent": {"B": 2.91, "N": 46.2, "O": 12.28, "Si": 38.61}, "method": "One cell of this glass, which learned potentials quenched from the melt and DFT then relaxed. One cell's values scatter about the glass's. Springs kept the hot anions from pairing. So fast a quench leaves more disorder than a real glass has, and the composition may really crystallise or unmix. VASP then calculated the cells in r²SCAN+rVV10 at one k-point, without spin. A cell counts as relaxed if no force is over 0.15 eV/Å. A learned potential proposes how the ions follow a strain or a field, and directions in which it slides are pinned. That can leave one cell's modulus a fifth too high. The moduli are Voigt's averages, an upper bound. Neighbours are counted within 1.32 times the cation's usual distance to its three nearest anions, and their means are over the cations. The mean bond length averages each kind of bond's median. The formation energy is from the elements' crystals and molecules, whose runs had their own cutoff and k-meshes, with no correction. The electrons' responses are plain r²SCAN's. The spectrum is of independent electrons on a finer mesh, with the empty bands raised by HSE06's shift. Tauc's line is fitted where α is 30,000 to 200,000 per cm, and no gap is given where it ends well below the cells' lowest transitions. The index is at 633 nm, from ε∞ in a finite field, with that spectrum's dispersion.", "check_against_measurements": {"summary": "Against measurements on dense films and bulk glasses of oxides and oxynitrides, this method's mean error, and its root-mean-square error in a change, were: density 1% low and 5% (45 cases); Young's modulus 18% low and 21% (29 cases); index 1% high and 3% (34 cases); dielectric constant κ 3% low and 37% (76 cases); Tauc gap 13% low and 23% (31 cases, and 1 with no value). Over amorphous materials of all sorts, they were 1% high and 2% for 50 bond lengths, and 1% high and 13% for 53 coordination numbers. No formation energy or thermal conductivity was compared.", "properties": {"density": {"bar": "met", "least_change_taken_as_resolved": "12%"}, "Young's modulus": {"bar": "missed, with an error in a change of 21% (23% among films), against a bar of 11% and 64% for predicting no change", "least_change_taken_as_resolved": "26%"}, "refractive index": {"bar": "missed, with an error in a change of 4.1% among films, against a bar of 3.5% and 19% for predicting no change", "least_change_taken_as_resolved": "7%"}, "dielectric constant κ": {"bar": "missed, with an error in a change of 37% (45% among films), against a bar of 15% and 90% for predicting no change", "least_change_taken_as_resolved": "57%"}, "Tauc gap": {"bar": "missed, with an error in a change of 23%, against a bar of 9% and 39% for predicting no change", "least_change_taken_as_resolved": "26%"}, "mean bond length": {"bar": "missed, with an error in a change of 2.7% among films, against a bar of 2% and 22% for predicting no change", "least_change_taken_as_resolved": "4%"}, "mean coordination number": {"bar": "missed, with an error in a change of 13% (15% among films), against a bar of 10% and 69% for predicting no change", "least_change_taken_as_resolved": "17%"}}}, "atoms_in_the_cell": {"B": 3, "N": 47, "O": 12, "Si": 39}, "density_g_per_cm3": 2.955, "youngs_modulus_gpa": 225.999, "mean_coordination": 3.929, "mean_bond_length_angstrom": 1.711, "formation_energy_ev_per_atom": -1.358, "static_dielectric_constant": 7.848, "refractive_index": 1.946, "tauc_gap_ev": 4.639, "bulk_modulus_gpa": 146.62, "shear_modulus_gpa": 90.901, "electronic_dielectric_constant": 3.691, "hse06_gap_between_levels_at_gamma_ev": 4.625, "failures": [], "structure_from_the_learned_potential": {"cubic_cell_side_angstrom": 10.368, "positions_angstrom": {"B": [[0.445, 4.188, 3.838], [6.48, 5.129, 3.206], [2.78, 10.355, 5.954]], "N": [[2.33, 4.039, 9.733], [6.676, 5.19, 7.06], [7.68, 2.892, 5.75], [5.878, 1.475, 7.257], [7.994, 6.693, 8.751], [1.33, 8.086, 3.199], [8.438, 1.146, 3.484], [9.431, 3.874, 3.294], [9.211, 8.871, 8.083], [7.744, 7.779, 5.747], [0.965, 0.376, 3.182], [4.649, 5.482, 0.607], [6.692, 0.749, 1.455], [8.659, 2.725, 0.791], [6.725, 7.529, 0.684], [3.722, 9.145, 9.553], [10.363, 5.907, 9.06], [9.258, 4.781, 6.106], [6.707, 9.288, 8.308], [1.744, 4.605, 6.605], [1.915, 9.686, 0.734], [1.105, 9.4, 8.614], [1.492, 3.25, 4.223], [7.931, 0.218, 6.094], [7.283, 5.266, 4.365], [8.564, 3.872, 8.62], [5.432, 6.113, 3.095], [6.687, 4.127, 2.196], [8.591, 5.413, 0.811], [7.815, 1.221, 9.374], [9.814, 7.894, 0.32], [3.248, 2.7, 7.095], [1.636, 9.478, 5.726], [3.889, 5.167, 8.257], [5.031, 1.017, 9.499], [2.945, 1.094, 4.902], [8.971, 7.268, 2.903], [5.228, 7.326, 8.401], [9.774, 0.169, 0.549], [5.117, 6.557, 5.799], [5.777, 0.953, 4.328], [4.25, 2.744, 0.992], [2.308, 6.871, 10.214], [0.273, 7.152, 6.715], [3.641, 10.225, 7.159], [3.936, 7.913, 1.791], [0.606, 5.58, 4.286]], "O": [[3.077, 6.623, 4.108], [3.976, 4.268, 4.793], [1.514, 1.991, 1.242], [7.125, 9.138, 3.374], [9.585, 9.289, 4.571], [4.211, 0.503, 2.186], [3.829, 9.2, 4.08], [0.106, 1.327, 5.406], [2.515, 1.428, 9.387], [6.337, 3.587, 9.952], [0.686, 5.939, 1.653], [2.845, 7.75, 7.322]], "Si": [[9.544, 7.165, 8.074], [4.072, 8.599, 7.998], [5.455, 3.988, 0.895], [0.851, 9.348, 4.177], [5.069, 1.168, 0.89], [5.248, 6.827, 1.539], [7.876, 9.134, 7.009], [8.441, 3.997, 1.853], [6.833, 6.279, 5.706], [1.381, 8.446, 7.106], [7.778, 2.879, 9.692], [0.64, 6.6, 0.128], [7.973, 4.08, 7.046], [2.701, 3.565, 5.563], [3.34, 5.506, 9.861], [0.296, 6.698, 3.045], [8.431, 7.142, 1.202], [6.988, 0.431, 3.148], [2.651, 2.614, 0.243], [3.086, 7.991, 3.281], [2.976, 8.333, 0.472], [6.445, 0.583, 8.648], [2.352, 10.169, 9.481], [6.668, 7.732, 9.225], [0.898, 0.458, 1.473], [0.44, 5.562, 6.019], [2.64, 4.05, 7.98], [8.256, 8.265, 4.125], [6.693, 1.446, 5.782], [8.292, 1.049, 0.697], [10.005, 9.3, 9.619], [1.348, 1.576, 4.324], [4.21, 0.43, 3.837], [8.795, 5.34, 9.479], [5.144, 5.911, 7.432], [4.239, 1.417, 7.799], [8.471, 4.067, 4.716], [4.404, 5.827, 4.47], [9.084, 0.65, 4.907]]}}, "structure_relaxed_by_dft": {"cubic_cell_side_angstrom": 10.359, "positions_angstrom": {"B": [[0.453, 4.193, 3.824], [6.469, 5.123, 3.205], [2.78, 10.354, 5.953]], "N": [[2.317, 4.045, 9.727], [6.667, 5.171, 7.056], [7.679, 2.891, 5.748], [5.875, 1.474, 7.259], [7.98, 6.679, 8.737], [1.337, 8.082, 3.188], [8.439, 1.122, 3.448], [9.423, 3.874, 3.29], [9.189, 8.861, 8.094], [7.744, 7.77, 5.743], [0.967, 0.379, 3.175], [4.662, 5.488, 0.594], [6.673, 0.74, 1.457], [8.65, 2.72, 0.796], [6.727, 7.525, 0.676], [3.713, 9.131, 9.542], [10.355, 5.903, 9.042], [9.255, 4.779, 6.102], [6.691, 9.275, 8.279], [1.733, 4.578, 6.595], [1.913, 9.687, 0.73], [1.1, 9.407, 8.594], [1.495, 3.249, 4.209], [7.926, 0.218, 6.071], [7.276, 5.264, 4.359], [8.571, 3.856, 8.614], [5.427, 6.11, 3.093], [6.673, 4.119, 2.197], [8.583, 5.411, 0.813], [7.812, 1.207, 9.377], [9.813, 7.882, 0.31], [3.247, 2.693, 7.109], [1.636, 9.481, 5.716], [3.88, 5.161, 8.245], [5.024, 1.009, 9.496], [2.942, 1.113, 4.904], [8.971, 7.269, 2.896], [5.216, 7.312, 8.401], [9.76, 0.161, 0.557], [5.114, 6.553, 5.801], [5.777, 0.954, 4.33], [4.239, 2.749, 0.98], [2.311, 6.868, 10.209], [0.263, 7.154, 6.707], [3.638, 10.215, 7.154], [3.938, 7.911, 1.795], [0.604, 5.578, 4.282]], "O": [[3.076, 6.625, 4.115], [3.982, 4.261, 4.801], [1.491, 1.998, 1.229], [7.105, 9.116, 3.378], [9.581, 9.274, 4.563], [4.198, 0.521, 2.194], [3.829, 9.204, 4.085], [0.096, 1.336, 5.395], [2.532, 1.429, 9.383], [6.34, 3.581, 9.942], [0.685, 5.92, 1.646], [2.835, 7.74, 7.306]], "Si": [[9.525, 7.156, 8.064], [4.063, 8.582, 7.99], [5.452, 3.986, 0.894], [0.859, 9.342, 4.169], [5.056, 1.17, 0.89], [5.249, 6.827, 1.539], [7.878, 9.133, 6.997], [8.428, 3.996, 1.852], [6.826, 6.267, 5.702], [1.372, 8.449, 7.093], [7.781, 2.866, 9.681], [0.647, 6.586, 0.119], [7.976, 4.075, 7.047], [2.706, 3.532, 5.556], [3.339, 5.508, 9.853], [0.303, 6.692, 3.038], [8.432, 7.138, 1.199], [6.975, 0.418, 3.142], [2.639, 2.623, 0.244], [3.093, 7.989, 3.283], [2.971, 8.334, 0.482], [6.441, 0.577, 8.646], [2.352, 10.161, 9.466], [6.661, 7.72, 9.214], [0.889, 0.461, 1.468], [0.448, 5.561, 6.015], [2.63, 4.047, 7.973], [8.248, 8.247, 4.12], [6.687, 1.454, 5.784], [8.282, 1.047, 0.72], [9.999, 9.299, 9.612], [1.344, 1.581, 4.315], [4.207, 0.446, 3.84], [8.786, 5.33, 9.474], [5.138, 5.898, 7.429], [4.237, 1.412, 7.811], [8.465, 4.069, 4.711], [4.402, 5.824, 4.471], [9.077, 0.642, 4.883]]}}, "run_times": ["melt and quench on the learned potential PET-MAD-S 1.6 (with VASP's single points, to correct its pressure), 6 runs (99 to 101 atoms): 4,645 to 6,589 s each on 4 vCPUs (AMD EPYC, Intel Xeon).", "r²SCAN+rVV10 relaxation in VASP, 6 runs (99 to 101 atoms): 243 to 451 s each on 16 vCPUs (AMD EPYC, Intel Xeon).", "r²SCAN response to a field in VASP, 4 runs (99 to 101 atoms): 443 to 979 s each on 16 vCPUs (AMD EPYC, Intel Xeon).", "r²SCAN+rVV10 force constants in VASP, 4 runs (99 to 101 atoms): 462 to 983 s each on 16 vCPUs (AMD EPYC, Intel Xeon).", "r²SCAN+rVV10 elastic constants in VASP, 6 runs (99 to 101 atoms): 533 to 922 s each on 16 vCPUs (AMD EPYC, Intel Xeon).", "HSE06 levels in VASP, 4 runs (99 to 101 atoms): 79 to 141 s each on 16 vCPUs (AMD EPYC, Intel Xeon).", "r²SCAN optical spectrum in VASP, 4 runs (99 to 101 atoms): 405 to 580 s each on 16 vCPUs (AMD EPYC, Intel Xeon)."]}